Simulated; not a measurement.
{"material": "In₂Se₃-tet on PbI₂", "family": "stacked monolayers of unlike semiconductors", "design": {"first": "PbI2", "second": "In2Se3-tet"}, "what": "The band offsets of one monolayer on another. The barrier for an electron is the second sheet's conduction edge less the first's, and for a hole the first's valence edge less the second's. Where a sheet's two faces are of different elements, the one named last faces the other sheet. A polar sheet's free structure may be given either way up. No sheet's stability was tested. Structures are Cartesian, in Å.", "method": "The programs are VASP 6.6.1 (our patched build r9) and our DFT code, both without spin polarisation. Each free sheet is relaxed in r²SCAN+rVV10 in VASP, within its structure type, after a rough relaxation in PBEsol. Its band edges against the vacuum are from HSE06 in VASP, plus a shift by spin–orbit coupling. Its r²SCAN edges, which are given for comparison, are also VASP's, without the coupling. For PbI₂, the spin–orbit shift is the difference between HSE06's bands with and without the coupling, in our DFT code. That sheet's bands are then interpolated onto a finer k-mesh, with the help of r²SCAN's bands with the coupling, also from our DFT code. For In₂Se₃-tet, the spin–orbit shift is from r²SCAN in VASP. The rise in the vacuum level across In₂Se₃-tet is from HSE06 in VASP, without the coupling. A slightly strained common cell gives the spacing, the binding and the dipole that joining makes, which is added to the offsets. The stack is relaxed in r²SCAN+rVV10 in VASP, with no dipole correction, and then in our DFT code, with a dipole correction, to forces of 0.03 eV/Å. Its binding and dipole are from single points in r²SCAN+rVV10 in our DFT code, with a dipole correction and without spin–orbit coupling. The common cell stands for a twisted or incommensurate stack, on which the spacing and binding depend. The sheets' mixing of states and screening of each other are left out, as are excitons, and an alloy is one ordered cell. The check against measurements used only VASP, with spin–orbit shifts from r²SCAN, so the steps in our DFT code are untested against measurement.", "check_against_measurements": {"summary": "No barrier for electrons was scored against a measurement in this family. Five between dichalcogenides of Mo, W or Pt were missed by 0.07 eV on average (Baranowski 2017, Li 2021, Catanzaro 2023, Zhao 2024, Zhang 2025). The one that was found for another sheet, from MoS₂ into BN, is converted from two measurements for holes that disagree (Xing 2020, Huberich 2026), and the calculation is 1.3 eV under their mean. The barrier for holes failed its check, mostly through doubtful measurements that it missed by up to 2.8 eV, as from WSe₂ into SnS₂ (Zribi 2019). It was 0.4 to 0.5 eV too small into BN from three dichalcogenides (Ulstrup 2019, Sushko 2020, Magorrian 2022), and 0.4 too large from MoSe₂ into PbI₂ (Xiao 2020). From WS₂ into GaS it is 0.97 eV, against 0.58 for stoichiometric GaS and 0.92 for a sulphur-poor film (Lu 2021). The least change below is a guess from those misses. No binding energy was checked.", "properties": {"barrier for electrons": {"bar": "unchecked", "least_change_taken_as_resolved": "0.6 eV"}}, "failed": {"barrier for holes": "an error in a change of 1.12 eV, against a bar of 0.35 and 1.07 for predicting no change, mostly through three doubtful measurements among nine"}}, "caution": "Some of these results are doubtful; see the notes after them.", "first": {"name": "PbI2", "formula": "PbI2", "structure_type": "octahedra, like CdI₂", "edges_against_the_facing_vacuum_eV": {"r2SCAN": {"valence": -6.648, "conduction": -3.652}, "HSE06": {"valence": -6.923, "conduction": -3.611}, "HSE06_with_spin_orbit_shift": {"valence": -6.747, "conduction": -4.297}}, "edges_in_this_cell's_zone": ["0.29 Å⁻¹ from Γ", "Γ"], "gap_eV": 2.45, "least_direct_gap_eV": 2.702, "vacuum_rise_from_far_to_facing_side_eV": 0.0, "before_relaxing": {"symbols": ["I", "Pb", "I"], "cell": [[4.4902, 0.0, 0.0], [-2.2451, 3.888627, 0.0], [0.0, 0.0, 17.543427]], "positions": [[0.0, 2.592418, 7.0], [0.0, 0.0, 8.771713], [2.2451, 1.296209, 10.543427]]}, "relaxed": {"symbols": ["I", "Pb", "I"], "cell": [[4.564774, 0.0, 0.0], [-2.282387, 3.95321, 0.0], [0.0, 0.0, 17.767776]], "positions": [[-0.0, 2.635473, 7.0], [-0.0, 0.0, 8.883888], [2.282387, 1.317737, 10.767776]]}}, "second": {"name": "In2Se3-tet", "formula": "In2Se3", "structure_type": "the polar α form, whose octahedral In is nearer the other sheet for oct, and whose tetrahedral In for tet", "edges_against_the_facing_vacuum_eV": {"r2SCAN": {"valence": -5.31, "conduction": -4.104}, "HSE06": {"valence": -5.556, "conduction": -3.999}, "HSE06_with_spin_orbit_shift": {"valence": -5.501, "conduction": -3.997}}, "edges_in_this_cell's_zone": ["Γ", "Γ"], "gap_eV": 1.504, "least_direct_gap_eV": 1.504, "vacuum_rise_from_far_to_facing_side_eV": -1.433, "before_relaxing": {"symbols": ["Se", "In", "Se", "In", "Se"], "cell": [[4.0348, 0.0, 0.0], [-2.0174, 3.494239, 0.0], [0.0, 0.0, 20.217328]], "positions": [[0.0, 0.0, 7.0], [0.0, 2.329493, 8.199109], [0.0, 2.329493, 10.819109], [2.0174, 1.164746, 12.018218], [0.0, 0.0, 13.217328]]}, "relaxed": {"symbols": ["Se", "In", "Se", "In", "Se"], "cell": [[4.032916, 0.0, 0.0], [-2.016458, 3.492607, 0.0], [0.0, 0.0, 20.744168]], "positions": [[0.0, 0.0, 7.0], [-0.0, 2.328405, 8.237844], [-0.0, 2.328405, 10.748834], [2.016458, 1.164202, 12.42927], [0.0, 0.0, 13.744168]]}}, "alignment": "type II, with electrons in PbI₂ and holes in In₂Se₃-tet, 1.16 eV apart", "barriers_from_first_into_second_eV": {"electron": 0.34, "hole": -1.286}, "stack": {"principal_strains": [[0.0009, 0.0009], [-0.0009, -0.0009]], "spacing_A": 3.593, "rigid_binding_meV_per_A2": 9.91, "rise_of_second_sheet_by_the_dipole_eV": 0.04, "before_relaxing": {"symbols": ["I", "Pb", "I", "I", "Pb", "I", "I", "Pb", "I", "I", "Pb", "I", "I", "Pb", "I", "I", "Pb", "I", "I", "Pb", "I", "Se", "In", "Se", "In", "Se", "Se", "In", "Se", "In", "Se", "Se", "In", "Se", "In", "Se", "Se", "In", "Se", "In", "Se", "Se", "In", "Se", "In", "Se", "Se", "In", "Se", "In", "Se", "Se", "In", "Se", "In", "Se", "Se", "In", "Se", "In", "Se", "Se", "In", "Se", "In", "Se"], "cell": [[12.088006, 0.0, 0.0], [-6.044002, 10.468521, 0.0], [0.0, 0.0, 27.985944]], "positions": [[5.180574, 0.997002, 7.0], [7.770861, 1.495503, 8.883888], [6.044003, 3.489507, 10.767776], [4.317146, 5.483511, 7.0], [6.907432, 5.982012, 8.883888], [5.180574, 7.976016, 10.767776], [0.86343, 2.492505, 7.0], [3.453716, 2.991006, 8.883888], [1.726858, 4.98501, 10.767776], [3.453717, 9.97002, 7.0], [0.0, 0.0, 8.883888], [10.361148, 1.994004, 10.767776], [1e-06, 6.979014, 7.0], [2.590288, 7.477515, 8.883888], [0.863429, 9.471519, 10.767776], [8.634291, 3.988008, 7.0], [-0.863429, 4.486509, 8.883888], [-2.590287, 6.480513, 10.767776], [-4.317144, 8.474517, 7.0], [-1.726857, 8.973018, 8.883888], [2.590287, 0.498501, 10.767776], [-3.719335, 7.149014, 14.241776], [-1.704667, 5.985845, 15.47962], [-1.704667, 5.985845, 17.99061], [8.368671, 4.822676, 19.671046], [-3.719335, 7.149014, 20.985944], [0.310001, 7.149014, 14.241776], [2.324668, 5.985845, 15.47962], [2.324668, 5.985845, 17.99061], [0.31, 4.822676, 19.671046], [0.310001, 7.149014, 20.985944], [4.339336, 7.149014, 14.241776], [6.354004, 5.985845, 15.47962], [6.354004, 5.985845, 17.99061], [4.339335, 4.822676, 19.671046], [4.339336, 7.149014, 20.985944], [-1.704667, 3.659507, 14.241776], [0.31, 2.496338, 15.47962], [0.31, 2.496338, 17.99061], [10.383338, 1.333169, 19.671046], [-1.704667, 3.659507, 20.985944], [2.324668, 3.659507, 14.241776], [4.339336, 2.496338, 15.47962], [4.339336, 2.496338, 17.99061], [2.324667, 1.333169, 19.671046], [2.324668, 3.659507, 20.985944], [6.354003, 3.659507, 14.241776], [8.368671, 2.496338, 15.47962], [8.368671, 2.496338, 17.99061], [6.354003, 1.333169, 19.671046], [6.354003, 3.659507, 20.985944], [0.31, 0.17, 14.241776], [-3.719334, 9.475352, 15.47962], [-3.719334, 9.475352, 17.99061], [6.354003, 8.312183, 19.671046], [0.31, 0.17, 20.985944], [4.339335, 0.17, 14.241776], [0.310001, 9.475352, 15.47962], [0.310001, 9.475352, 17.99061], [-1.704667, 8.312183, 19.671046], [4.339335, 0.17, 20.985944], [8.368671, 0.17, 14.241776], [4.339336, 9.475352, 15.47962], [4.339336, 9.475352, 17.99061], [2.324668, 8.312183, 19.671046], [8.368671, 0.17, 20.985944]]}, "relaxed": {"symbols": ["I", "Pb", "I", "I", "Pb", "I", "I", "Pb", "I", "I", "Pb", "I", "I", "Pb", "I", "I", "Pb", "I", "I", "Pb", "I", "Se", "In", "Se", "In", "Se", "Se", "In", "Se", "In", "Se", "Se", "In", "Se", "In", "Se", "Se", "In", "Se", "In", "Se", "Se", "In", "Se", "In", "Se", "Se", "In", "Se", "In", "Se", "Se", "In", "Se", "In", "Se", "Se", "In", "Se", "In", "Se", "Se", "In", "Se", "In", "Se"], "cell": [[12.088006, 0.0, 0.0], [-6.044002, 10.468521, 0.0], [0.0, 0.0, 28.172984]], "positions": [[5.154848, 0.930505, 7.067136], [7.761513, 1.421995, 8.928052], [6.006819, 3.422543, 10.753408], [4.302551, 5.448004, 7.063142], [6.911715, 5.9285, 8.915842], [5.219408, 7.94945, 10.793685], [0.845392, 2.44706, 7.012612], [3.415223, 2.939915, 8.914611], [1.706343, 4.957024, 10.813647], [3.438755, 9.909588, 7.039532], [-0.003047, -0.044645, 8.909573], [10.351007, 1.909284, 10.817402], [-0.008249, 6.934334, 7.086814], [2.584613, 7.440078, 8.952297], [0.844369, 9.421726, 10.850052], [8.626653, 3.915875, 7.050189], [-0.871519, 4.416593, 8.931704], [-2.57804, 6.389455, 10.816618], [-4.302362, 8.416862, 7.048719], [-1.739483, 8.920417, 8.966627], [2.553484, 0.462489, 10.826077], [-3.743028, 7.188089, 14.413468], [-1.710441, 6.027353, 15.632848], [-1.705627, 6.016113, 18.141781], [8.375317, 4.85116, 19.85059], [-3.709547, 7.18444, 21.145136], [0.310691, 7.165297, 14.376355], [2.304997, 5.988977, 15.644898], [2.325696, 6.002805, 18.152198], [0.316298, 4.850826, 19.821134], [0.312791, 7.176505, 21.133495], [4.325354, 7.153112, 14.42624], [6.349237, 6.025729, 15.681342], [6.354098, 6.01367, 18.184867], [4.343462, 4.847668, 19.859154], [4.334708, 7.182722, 21.14965], [-1.699514, 3.702378, 14.392388], [0.307887, 2.513913, 15.625277], [0.313485, 2.520116, 18.135022], [10.38779, 1.361166, 19.82314], [-1.690335, 3.686684, 21.141111], [2.345666, 3.657761, 14.409204], [4.355481, 2.507462, 15.664125], [4.349754, 2.519664, 18.169713], [2.331286, 1.355656, 19.825052], [2.32101, 3.678713, 21.144466], [6.37281, 3.696646, 14.461174], [8.398049, 2.521004, 15.657062], [8.379222, 2.525094, 18.163341], [6.359391, 1.356611, 19.840146], [6.362697, 3.680561, 21.160025], [0.3065, 0.191927, 14.371028], [-3.714503, 9.522647, 15.628337], [-3.716522, 9.507706, 18.137844], [6.356085, 8.338442, 19.836858], [0.313344, 0.198986, 21.136359], [4.362582, 0.198363, 14.391091], [0.330928, 9.492694, 15.622888], [0.320488, 9.500961, 18.132912], [-1.698392, 8.336518, 19.815158], [4.343632, 0.1864, 21.138801], [8.385821, 0.208046, 14.389083], [4.345245, 9.497859, 15.631653], [4.345234, 9.499329, 18.140928], [2.326043, 8.338547, 19.820747], [8.376944, 0.192254, 21.138934]]}}, "notes_on_the_results": {"warnings": ["One barrier is too near zero for this method to settle the type of alignment."]}, "run_times": ["HSE06 bands of a free sheet in our DFT code, on 12×12 k-points (3 atoms): 80 s on 16 vCPUs (Intel Xeon).", "HSE06 bands of a free sheet with spin–orbit coupling in our DFT code, on 12×12 k-points (3 atoms): 552 s on 16 vCPUs (Intel Xeon).", "r²SCAN bands of a free sheet with spin–orbit coupling in our DFT code, on 24×24 k-points (3 atoms): 36 s on 16 vCPUs (Intel Xeon).", "relaxation in r²SCAN+rVV10, in our DFT code (66 atoms): 55 s on 16 vCPUs (AMD EPYC).", "single point in r²SCAN+rVV10, in our DFT code, 2 runs (45 to 66 atoms): 63 to 92 s each on 16 vCPUs (Intel Xeon).", "single point in r²SCAN+rVV10, in our DFT code (21 atoms): 17 s on 8 vCPUs (AMD EPYC)."]}